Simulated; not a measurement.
{"film": "amorphous In–Ga–Zn oxide (In:Ga:Zn = 1:3:6)", "defect": "an oxygen vacancy", "method": "Plane-wave PAW DFT in VASP 6.6.1, with the potentials In_d, Ga_d_GW, Zn, O and H, at 450 eV, in a periodic amorphous cell of about 72 metal atoms, made self-consistent at the one k-point (¼, ¼, ¼). Each run begins with a rough one in PBEsol, which in a charged cell gives a BRMIX warning, as it starts from neutral atoms. Every run is a single point at a structure that r²SCAN relaxed in our DFT code, in a cell that a learned potential had quenched. A defect's structure is a minimum from a search about one site. It needn't be the lowest there, nor its charge the stable one. The cell has one defect for about 100 O, and a uniform background cancels any charge. Its O are matched to the perfect film's by the least movement, which also names any vacant site, and a distance from the defect is from the nearest of that site and its H. r²SCAN and LAK are meta-GGAs, and HSE06 is a screened hybrid. A shift is a core electron's binding energy, as XPS sees it, less its element's mean in the perfect cell. An initial-state shift has no hole, and is that of the depth of r²SCAN's 1s level, for the metals too. A shift with the hole comes from the cost in total energy of taking an electron from one atom's O 1s, In 3d, Ga 2p or Zn 2p shell and out of the cell, while the valence electrons relax, without spin, and the atoms and the other core electrons are held. That cost less the 1s level's depth is set against its mean over eight O, or two atoms of that metal, drawn at random from the perfect cell, and the difference is added to the initial-state shift. A defect's cell is aligned with the perfect one on the levels of the half of the atoms that lie furthest from the defect. The atoms described are any hydroxyl's O, the nearest metal to any H on metal and, where electrons are trapped, the nearby metal or pair of metals whose spheres gain most s electrons in r²SCAN. Beside an H, those must also match the metals that hold the electrons in our DFT code. If that leaves no O or no metal, the most changed one is added, which is that within 4 Å whose 1s level the defect moves most, up or down. In, Ga and Zn count as bonded to O within 2.65, 2.35 and 2.5 Å, and to H within 2.45, 2.2 and 2.25, and H to O within 1.3.", "film's_making": "The film is modelled by 8 cubic, periodic and stoichiometric cells of 154 atoms, with no surface and no hydrogen of their own. A learned potential cooled each from a melt, at 10 K/ps from 1,900 to 700 K, at no pressure. r²SCAN relaxed the cells to zero pressure, though a cube keeps a shear stress of about 1 GPa, and aged them: it put a vacancy (neutral, and +2) or a proton at each O, or a hydride beside each metal atom, relaxed, undid that and relaxed again, and kept any form that was over 0.04 eV lower with no O–O or metal–metal bond. A wider search can still find lower ones. A sputtered or ALD film isn't made so, and its structure may differ.", "known_errors": "An initial-state shift can have the wrong sign beside a defect: in our first 450 or so defects, r²SCAN's hole added 0.4 to 1.0 eV at a hydroxyl, and took 0.3 to 1.0 eV from a metal with trapped electrons, 0.2 ± 0.1 from a hydride's metal and 0.1 ± 0.2 from an O beside a vacancy. Beside a charged defect that was alone, with no free carriers, the shifts would be roughly 0.2 eV higher for each positive charge and lower for each negative one, which can be 100% of them, and that isn't added. The few drawn atoms leave the zero of the shifts with a hole unsure by about 0.04 eV, or 8% of a shift of 0.5 eV. In five defects' cells, a cutoff of 600 eV or four k-points moved r²SCAN's shifts by at most 0.01 eV, or 2% of their mean size. Between gases, such shifts were within about 5% of those of PySCF with all electrons, though each metal had only two or three gases. No larger cell was tried, and no second code has repeated a film.", "lab_check": "Against hydroxyls' measured O 1s shifts in eight crystalline hydroxides and oxyhydroxides, r²SCAN's were 14% (0.16 eV) off on average, mostly too small, which passes our bar of 25%. LAK's and HSE06's were 12% off. In amorphous InGaZnO₄, ZnGa₂O₄ and ZnAl₂O₄, seven separations of O 1s from a metal's line, less the same in that metal's own oxide, were 92% (0.23 eV) off in r²SCAN, which misses that bar, though the sources themselves scatter by 0.1 to 0.3 eV. The shifts of metal–metal bonds in GaSe and InSe had the right sign and were 33% too small, but are too few for a test. No shift at a vacancy or a hydride was checked.", "series": "XPS shifts: oxygen vacancies in amorphous In–Ga–Zn oxide (In:Ga:Zn = 1:3:6)", "cell": {"name": "cell 2, site 80", "atoms_with_no_defect": "In7 Ga21 Zn42 O84", "side_Å": 12.38, "film's_density_g/cm³": 5.44}, "charge": "0", "metals_about_the_vacant_site_in_the_perfect_film": "InGaZn2", "atoms_within_4_Å_of_the_defect_or_described_below,_by_their_numbers_in_this_cell,_xyz_in_Å": "the vacant site: 0.00 0.00 0.00; Ga 7: 1.51 -0.12 0.71; Zn 37: 0.00 -1.52 -0.81; Zn 56: 0.18 1.33 -1.29; O 136: -1.91 -1.63 -1.06; O 113: 1.10 -1.32 2.14; O 77: -1.52 1.02 -2.08; In 2: -2.75 0.24 -0.59; O 88: 0.34 2.99 -0.23; O 119: 2.24 1.30 1.67; O 134: 3.10 -0.49 -0.31; O 101: 1.11 -1.94 -2.37; O 86: 1.71 1.26 -2.51; O 70: -2.82 1.71 0.91; Ga 25: -0.43 -1.30 3.26; Zn 62: -1.13 3.21 0.98; O 104: -0.54 -3.55 -0.05; Zn 66: 2.16 3.00 0.70; Zn 45: -2.23 1.26 2.76; Zn 40: 0.86 -3.36 1.49; Zn 29: 3.30 1.24 -1.35; O 149: -2.08 -0.59 3.14", "atoms": [{"line": "O 1s of atom 77", "is": "the most changed O within 4 Å", "neighbours_(and_how_many_O_each_metal_has)": "Zn at 1.91 Å (3 O), Zn at 1.96 Å (5 O), In at 2.08 Å (4 O)", "from_the_defect_Å": 2.77, "in_the_perfect_film": "Zn at 1.92 Å (4 O), Zn at 1.94 Å (5 O), In at 2.08 Å (5 O)", "moved_from_there_Å": 0.16, "initial-state_shift_in_r²SCAN_eV": -0.42, "of_which_the_change_from_the_perfect_film_eV": 0.26, "shift_with_the_hole_eV": {"r²SCAN": -0.74, "LAK": -0.74, "HSE06": -0.76}}, {"line": "Ga 2p of atom 7", "is": "a metal with a share of the trapped electrons", "neighbours": "O at 1.87, 1.92 and 1.92 Å; nearest metal Zn at 2.56 Å", "from_the_defect_Å": 1.68, "in_the_perfect_film": "O at 1.83, 1.85, 1.87 and 1.87 Å; nearest metal Zn at 2.97 Å", "moved_from_there_Å": 0.23, "s_electrons_gained_in_r²SCAN": 0.08, "initial-state_shift_in_r²SCAN_eV": 0.22, "of_which_the_change_from_the_perfect_film_eV": 0.24, "shift_with_the_hole_eV": {"r²SCAN": -0.35, "LAK": -0.35, "HSE06": -0.38}}], "other_atoms_within_4_Å": {"columns": "the atom (and its neighbours), its distance from the defect in Å, its initial-state shift in r²SCAN, and the change in that from the perfect film, in eV", "rows": ["Zn 37 (3 O, was 4 O) 1.72 0.97 0.75", "Zn 56 (3 O, was 4 O) 1.87 0.42 0.80", "O 136 (InGaZn2) 2.72 0.18 0.18", "O 113 (Ga2Zn2) 2.74 0.40 -0.12", "In 2 (4 O, was 5 O) 2.82 0.42 0.13", "O 88 (Zn4) 3.02 0.25 0.08", "O 119 (InGaZn) 3.09 -0.19 -0.17", "O 134 (InGaZn2, was InGaZn) 3.15 -0.12 -0.12", "O 101 (InGaZn2) 3.26 0.42 -0.10", "O 86 (Zn4) 3.29 -0.01 0.02", "O 70 (InZn3) 3.42 0.57 0.11", "Ga 25 (4 O) 3.53 0.22 -0.06", "Zn 62 (5 O) 3.54 0.14 0.04", "O 104 (GaZn3) 3.59 0.41 -0.14", "Zn 66 (4 O) 3.76 -0.15 -0.07", "Zn 45 (4 O) 3.76 0.18 0.04", "Zn 40 (5 O) 3.78 -0.16 -0.08", "Zn 29 (4 O) 3.78 0.13 0.03", "O 149 (GaZn2) 3.81 0.33 -0.01"]}, "initial-state_shifts_in_r²SCAN_of_the_cell's_83_O": {"mean_change_from_the_perfect_film_of_the_11_within_4_Å_eV": 0.0, "greatest_eV": {"here": 0.79, "at_the_same_sites_in_the_perfect_film": 0.78}, "number_over_+0.8_eV": {"here": 0, "at_the_same_sites_in_the_perfect_film": 0}}, "mean_seconds_for_one_hole_on_16_vCPUs,_with_the_last_two_starting_from_r²SCAN's_orbitals": {"the start in PBEsol": 179, "r²SCAN": 252, "LAK": 362, "HSE06": 2072}, "run_times": ["r²SCAN ground state, with core levels and field gradients, in VASP, 2 runs (153 to 154 atoms): 357 to 503 s each on 16 vCPUs (Intel Xeon).", "single points with a core hole in r²SCAN, then LAK, then HSE06, in VASP, 2 runs (153 atoms): 2,223 to 3,514 s each on 16 vCPUs (AMD EPYC, Intel Xeon).", "LAK ground state, with core levels and field gradients, in VASP (153 atoms): 524 s on 16 vCPUs (Intel Xeon).", "HSE06 ground state, with core levels and field gradients, in VASP (153 atoms): 2,334 s on 16 vCPUs (Intel Xeon)."]}